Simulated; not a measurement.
{"formula": "LiCo5S8", "space_group": "F-43m", "property": "plasma frequency and Fermi velocity", "method": {"name": "r²SCAN", "program": "The DFT code and BoltzTraP2 26.3.1", "known_error": "In our tests on 28 metals, its plasma frequencies missed the measured ones by 13% in the median and were mostly too high, most of all in the magnets Fe and FeSn, at 1.7 and 2.6 times the measured."}, "notes": ["BoltzTraP2 interpolated the bands from 45 irreducible k-points. The sums over the Fermi surface are at 300 K, without spin–orbit coupling. The plasma frequency is Drude's, unscreened. All electrons are taken to have one mean free path λ, which isn't calculated. Correlations that make electrons heavier are left out.", "These are the figures of the magnetic order that is given, and can change much with that order.", "The remaining notes are on the crystal's structure and ground state.", "Without a U, r²SCAN can turn an insulating sulfide or selenide with moments into a metal, as r²SCAN did GaV₄S₈ in our tests, though most such metals had no gap in HSE06 either.", "r²SCAN can give a metal moments that are too large, or that the real one lacks, and can choose the wrong order."], "caution": "The crystal's structure or ground state is in some doubt; see the notes after the results.", "values": {"plasma_frequency_eV": 1.57, "rms_fermi_velocity_1e5_m_per_s": 1.95, "resistivity_times_mean_free_path_1e-16_ohm_m2": 42.3, "spin_polarisation_of_current_percent": 98}, "structure": {"cell": {"a": 9.505}, "sites": [["Li", "4a", 0, 0, 0], ["Co", "4c", 0.25, 0.25, 0.25], ["Co", "16e", 0.627, 0.627, 0.627], ["S", "16e", 0.3861, 0.3861, 0.3861], ["S", "16e", 0.8597, 0.8597, 0.8597]], "relaxed_in": "r²SCAN", "starting_structure": "a calculated one from the Alexandria database"}, "ground_state": {"method": "r²SCAN", "program": "dft", "energy_above_hull_meV_per_atom": 25, "magnetic_order": "ferromagnetic"}, "notes_on_the_results": {"notes": ["The mean plasma frequency is 1.56 eV for the majority spin and 0.15 eV for the minority spin, which add in squares. In these sums the two spins have 0.37 and 0.01 states per eV and atom, with root-mean-square velocities of 1.97 and 1.10 × 10⁵ m/s. With one relaxation time, the current's spin polarisation is 98%, in favour of the majority spin.", "The remaining notes are on the crystal's structure and ground state.", "The Co ions lie on a symmetry axis and, by a rough count from the net moment, may have their d level partly filled. Uniform strains that split it led to no clearly lower state, but no run started from a Jahn–Teller distortion that alternates from ion to ion. So r²SCAN could have missed a gap that needs such a distortion, or an order of the orbitals or charges.", "The ground state's Fermi level lies about 0.3 eV below a gap of about 0.4 eV, with 1 hole between them for every 14 atoms."]}, "run_times": {"this_property": ["r²SCAN single point with band energies, 3 runs (14 atoms, 8×8×8 k-mesh, spin-polarised): from 19 s (bands at 45 k-points) to 44 s (bands at 320 k-points) on 16 vCPUs, summing to 87 s.", "BoltzTraP2, band interpolation and Boltzmann transport, 2 runs (14 atoms, 8 bands): 5 s (20 irreducible k-points) and 5 s (45 irreducible k-points) on 4 vCPUs (Intel Xeon).", "Together these used 24 vCPU-minutes."]}}